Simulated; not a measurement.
{"material": "amorphous SiO₂/largely crystalline HfO₂ with an oxide layer of 75% Pm and 25% Mg", "family": "dipole layers between amorphous silica and largely crystalline hafnia", "design": {"dopant": "Pm", "codopant": "Mg", "share": 25}, "added_cations_1e14_per_cm2": {"Mg": 1.81, "Pm": 5.44}, "method": "Learned potentials made this structure. NEP89 quenched the two films, and PET-MAD relaxed them, and then, with every mass set to 25 u, melted the middle of the stack at 5000 K, held it at 3200 K for 4.5 ps, cooled it to 1400 K in 9 ps and then to 100 K, and relaxed it. r²SCAN in our DFT code at 500 eV (PAW, Γ point, dipole correction) then relaxed it for up to 12 steps, towards 0.12 eV/Å. Atoms tagged 0 stayed where the potentials put them, and those tagged 2 moved as one body. The undoped stacks' and crystalline oxides' values were calculated beforehand in our DFT code, with the same PAW files. A threshold shift is the vacuum step of a blank, which is the same stack with a layer of HfO₂, less this stack's. The learned potential is poor for open 4f shells, so it melted La in place of Pm, and only the DFT relaxation tells the two apart. There Pm is trivalent, with its 4f electrons held in the core, so their levels are left out of the gap.", "check_against_measurements": "This method missed its check: for six elements, differences between mean shifts were 0.32 V off, where 0.25 was allowed and predicting no change gives 0.44. That supports a large change's direction, and not its size. The other quantities are unchecked. No measured shift was compared for Pm.", "limits": "There is no silicon channel, gate metal or fixed charge, and the layer was put at the interface by hand. The potentials have no explicit long-range electrostatics. PET-MAD's energies favour large dipoles more than r²SCAN's do, so it probably exaggerates differences between layers. The slab's free faces can set its gap. The melt's height is fixed by an assumed volume for each oxide, which the added thickness mostly repeats.", "note": "This is one small glass. Its step scatters from glass to glass by 0.6 to 1.2 V, depending on the layer, so only the mean of many is a prediction. A state's shares are as our DFT code divides it among the atoms, and another division would give other shares.", "caution": "Some of these results are doubtful; see the notes after them.", "zero_of_the_shifts": "The blank only adds HfO₂ to HfO₂, which should shift nothing, yet its vacuum step lies 0.26 ± 0.05 V from that of the stack with no layer, for an unknown cause. So the zero of these shifts is unsure by about that much, and those from the blank were mostly more negative than the measured ones.", "threshold_shift_of_all_cells_V": {"mean": -0.619, "standard_error": 0.078, "cells": 128, "mean_from_the_stack_with_no_layer": -0.355}, "r2SCAN": {"vacuum_step_hafnia_less_silica_eV": -0.152, "slab_gap_eV": 3.983, "highest_filled_state_shares": {"Si": 0.0, "O": 0.95, "Hf": 0.05, "Pm": 0.0, "Mg": 0.0}, "lowest_empty_state_shares": {"Si": 0.12, "O": 0.67, "Hf": 0.01, "Pm": 0.17, "Mg": 0.02}, "threshold_shift_V": -1.781, "largest_force_left_eV_per_angstrom": 0.101, "dopants": {"Mg": {"effective_coordination_number": 4.04, "oxygen_bond_angstrom": 1.96, "share_of_its_oxygens_on_Si": 0.25, "share_of_its_oxygens_on_Hf": 0.5}, "Pm": {"effective_coordination_number": 4.85, "oxygen_bond_angstrom": 2.319, "share_of_its_oxygens_on_Si": 0.45, "share_of_its_oxygens_on_Hf": 0.45}}, "Si_O_Si_bridges": 44, "oxygens_on_one_Si": 8, "O_O_bonds": 0}, "structure_from_the_learned_potentials": {"cell_angstrom": [10.5, 10.5, 29.0], "elements": "Si O O O O Si Si O O O Si O Si O O Si Si O Si Si O O O O O O O Si O O Si O O O O O O O Si O Si Si O O Si O Si O O O O Si O O O O Si O O O Si O O Si O O Si O O Si Si Si O Hf Hf O O O O O O O O Hf O Hf O O O O O Hf O Hf O Hf O O O O O Hf Hf O O Hf Hf O O O O O Hf Hf O O O O Hf Hf O O O O Hf Hf O O O O Hf Hf O O Hf Hf O Hf Hf O O O Hf O Pm O O O Mg Pm O O O O O Pm O O Pm Mg Pm O Pm", "tags": "0000010110110111001010101011001011000011011001010110110111100001101001002212221211111122212121211221211122121112221111221221121112222221122122111111111111111111111", "positions_angstrom": [[2.89, 8.423, 5.784], [7.888, 6.806, 6.132], [8.286, 2.009, 7.11], [9.665, 8.575, 5.636], [4.387, 8.602, 5.208], [9.05, 3.192, 11.506], [6.776, 9.222, 8.665], [4.289, 3.622, 9.727], [2.845, 6.186, 14.756], [8.072, 8.752, 7.801], [0.455, 10.063, 12.357], [0.168, 5.897, 10.324], [1.938, 3.24, 6.851], [7.266, 0.172, 9.238], [9.006, 6.713, 13.49], [9.122, 5.753, 9.945], [1.843, 8.073, 8.325], [3.144, 2.26, 6.371], [8.724, 7.649, 12.234], [1.388, 6.0, 6.326], [5.943, 2.048, 10.572], [4.971, 0.527, 5.618], [4.554, 8.919, 12.028], [1.742, 9.541, 5.426], [8.444, 4.456, 10.657], [8.966, 5.626, 8.32], [8.52, 7.064, 10.71], [2.268, 5.295, 13.518], [0.643, 9.047, 7.784], [0.4, 2.81, 6.546], [0.583, 1.616, 10.088], [2.182, 4.626, 6.088], [7.092, 8.074, 12.53], [0.931, 4.608, 14.126], [7.006, 9.18, 5.373], [5.868, 2.868, 6.063], [1.496, 6.551, 7.857], [10.315, 5.756, 6.028], [3.498, 9.766, 12.979], [6.214, 8.472, 9.994], [8.16, 8.385, 6.207], [7.143, 0.939, 10.629], [0.028, 2.95, 10.854], [10.125, 0.452, 6.156], [8.85, 5.644, 6.697], [2.201, 2.028, 10.311], [0.329, 9.528, 6.246], [2.045, 7.726, 9.932], [4.987, 1.571, 8.122], [3.437, 4.188, 13.233], [1.858, 6.433, 12.367], [9.874, 1.693, 7.128], [0.378, 0.239, 10.873], [8.417, 1.763, 11.008], [2.157, 7.042, 5.348], [6.662, 10.441, 11.793], [6.087, 8.929, 11.565], [2.477, 4.953, 10.519], [9.808, 8.867, 12.256], [5.635, 9.435, 7.538], [4.702, 1.822, 6.53], [6.578, 3.609, 8.424], [3.113, 8.473, 7.401], [1.648, 6.319, 10.752], [0.203, 0.569, 13.567], [1.97, 3.516, 8.436], [2.688, 3.524, 9.841], [10.328, 1.296, 8.612], [8.047, 4.34, 6.232], [5.46, 2.714, 9.167], [7.188, 3.207, 6.954], [5.518, 9.542, 5.925], [3.452, 2.164, 21.964], [10.451, 0.694, 23.357], [1.646, 7.617, 18.382], [6.947, 2.163, 21.969], [5.196, 4.651, 23.734], [5.202, 7.092, 23.785], [6.914, 1.237, 18.157], [5.203, 9.9, 23.73], [3.611, 1.088, 18.049], [8.629, 2.596, 16.266], [8.629, 8.794, 20.122], [3.486, 10.148, 19.651], [3.7, 9.226, 14.488], [10.452, 4.968, 19.598], [10.448, 4.692, 21.777], [10.446, 7.415, 21.972], [10.457, 9.943, 21.773], [8.733, 0.805, 19.839], [1.704, 9.898, 23.728], [5.234, 7.544, 18.369], [3.449, 4.692, 21.778], [3.374, 4.993, 19.684], [10.449, 2.166, 21.971], [6.924, 4.964, 19.582], [1.779, 8.818, 20.091], [3.45, 7.413, 21.974], [8.697, 4.651, 23.732], [8.663, 7.45, 16.264], [6.954, 7.411, 21.966], [1.669, 2.308, 18.322], [8.664, 7.568, 18.355], [3.357, 6.279, 17.999], [1.704, 1.839, 23.78], [3.452, 0.693, 23.355], [5.214, 2.268, 18.647], [8.696, 7.096, 23.792], [6.912, 8.864, 18.141], [1.756, 0.825, 19.766], [8.718, 6.069, 19.797], [3.456, 9.938, 21.773], [6.95, 5.945, 23.361], [8.698, 3.281, 22.259], [1.653, 6.105, 19.878], [3.516, 8.879, 18.027], [5.155, 6.067, 19.825], [0.026, 3.598, 18.119], [6.949, 0.696, 23.36], [8.699, 8.531, 22.257], [5.22, 3.561, 20.172], [1.697, 4.648, 23.733], [8.704, 9.904, 23.725], [5.169, 8.775, 20.094], [8.815, 2.233, 18.29], [1.699, 8.529, 22.256], [10.394, 8.806, 18.289], [10.469, 1.082, 18.03], [1.86, 2.23, 16.229], [5.197, 1.844, 23.787], [5.199, 3.283, 22.259], [5.203, 8.529, 22.258], [1.693, 7.09, 23.786], [6.95, 9.941, 21.776], [10.445, 5.944, 23.362], [6.985, 10.199, 19.659], [1.725, 3.556, 20.076], [1.7, 3.281, 22.257], [3.447, 5.943, 23.364], [6.938, 6.35, 18.064], [8.698, 1.844, 23.786], [6.951, 4.689, 21.778], [10.464, 10.223, 19.661], [6.477, 3.778, 17.899], [0.107, 6.613, 15.422], [5.07, 7.186, 16.278], [5.209, 0.796, 20.026], [1.558, 7.98, 16.368], [6.879, 3.273, 16.005], [10.379, 2.523, 14.758], [8.838, 3.285, 13.067], [8.589, 3.542, 19.925], [3.872, 0.86, 13.139], [0.003, 6.299, 17.929], [1.986, 9.467, 12.47], [4.17, 4.8, 16.155], [6.201, 4.762, 14.896], [3.512, 3.612, 18.148], [5.15, 2.814, 13.133], [3.332, 7.829, 15.718], [3.463, 0.742, 15.752], [5.112, 2.38, 15.438], [6.931, 6.946, 14.967]]}, "structure_after_r2SCAN": {"cell_angstrom": [10.5, 10.5, 29.0], "elements": "Si O O O O Si Si O O O Si O Si O O Si Si O Si Si O O O O O O O Si O O Si O O O O O O O Si O Si Si O O Si O Si O O O O Si O O O O Si O O O Si O O Si O O Si O O Si Si Si O Hf Hf O O O O O O O O Hf O Hf O O O O O Hf O Hf O Hf O O O O O Hf Hf O O Hf Hf O O O O O Hf Hf O O O O Hf Hf O O O O Hf Hf O O O O Hf Hf O O Hf Hf O Hf Hf O O O Hf O Pm O O O Mg Pm O O O O O Pm O O Pm Mg Pm O Pm", "tags": "0000010110110111001010101011001011000011011001010110110111100001101001002212221211111122212121211221211122121112221111221221121112222221122122111111111111111111111", "positions_angstrom": [[2.89, 8.423, 5.784], [7.888, 6.806, 6.132], [8.286, 2.009, 7.11], [9.665, 8.575, 5.636], [4.387, 8.602, 5.208], [8.993, 3.185, 11.454], [6.776, 9.222, 8.665], [4.282, 3.604, 9.741], [2.659, 5.93, 14.696], [8.072, 8.752, 7.801], [0.413, 10.012, 12.292], [0.14, 5.898, 10.304], [1.938, 3.24, 6.851], [7.227, 0.179, 9.214], [8.937, 6.557, 13.287], [9.099, 5.759, 9.928], [1.843, 8.073, 8.325], [3.144, 2.26, 6.371], [8.676, 7.62, 12.144], [1.388, 6.0, 6.326], [5.923, 2.034, 10.589], [4.971, 0.527, 5.618], [4.513, 8.86, 11.924], [1.742, 9.541, 5.426], [8.408, 4.469, 10.627], [8.966, 5.626, 8.32], [8.477, 7.1, 10.602], [2.078, 5.126, 13.415], [0.643, 9.047, 7.784], [0.4, 2.81, 6.546], [0.554, 1.628, 10.096], [2.182, 4.626, 6.088], [7.033, 8.006, 12.488], [0.687, 4.49, 13.944], [7.006, 9.18, 5.373], [5.868, 2.868, 6.063], [1.496, 6.551, 7.857], [10.315, 5.756, 6.028], [3.422, 9.696, 12.839], [6.205, 8.444, 9.962], [8.16, 8.385, 6.207], [7.128, 0.923, 10.618], [-0.002, 2.971, 10.85], [10.125, 0.452, 6.156], [8.85, 5.644, 6.697], [2.168, 2.049, 10.319], [0.329, 9.528, 6.246], [2.019, 7.74, 9.926], [4.987, 1.571, 8.122], [3.198, 4.028, 13.003], [1.763, 6.371, 12.342], [9.874, 1.693, 7.128], [0.324, 0.236, 10.836], [8.415, 1.763, 10.879], [2.157, 7.042, 5.348], [6.676, 10.392, 11.762], [6.056, 8.9, 11.525], [2.491, 5.018, 10.414], [9.738, 8.842, 12.205], [5.635, 9.435, 7.538], [4.702, 1.822, 6.53], [6.578, 3.609, 8.424], [3.113, 8.473, 7.401], [1.615, 6.329, 10.726], [0.206, 0.502, 13.514], [1.97, 3.516, 8.436], [2.675, 3.54, 9.848], [10.328, 1.296, 8.612], [8.047, 4.34, 6.232], [5.46, 2.71, 9.177], [7.188, 3.207, 6.954], [5.518, 9.542, 5.925], [3.243, 2.05, 21.576], [10.242, 0.58, 22.969], [1.448, 7.499, 17.999], [6.738, 2.05, 21.581], [4.987, 4.537, 23.346], [4.993, 6.978, 23.397], [6.727, 1.165, 17.802], [4.994, 9.787, 23.342], [3.385, 0.959, 17.68], [8.446, 2.452, 15.96], [8.418, 8.682, 19.741], [3.288, 10.019, 19.266], [3.563, 9.172, 14.353], [10.258, 4.848, 19.223], [10.239, 4.578, 21.389], [10.237, 7.301, 21.584], [10.248, 9.829, 21.385], [8.545, 0.677, 19.48], [1.495, 9.784, 23.34], [5.064, 7.431, 18.01], [3.24, 4.578, 21.39], [3.174, 4.888, 19.314], [10.24, 2.052, 21.583], [6.714, 4.842, 19.215], [1.587, 8.702, 19.695], [3.241, 7.299, 21.586], [8.488, 4.537, 23.345], [8.462, 7.248, 15.929], [6.745, 7.297, 21.578], [1.482, 2.185, 17.983], [8.461, 7.445, 17.998], [3.196, 6.171, 17.624], [1.495, 1.726, 23.392], [3.243, 0.58, 22.967], [4.994, 2.152, 18.246], [8.486, 6.982, 23.404], [6.722, 8.763, 17.761], [1.563, 0.705, 19.418], [8.537, 5.946, 19.425], [3.247, 9.824, 21.386], [6.741, 5.831, 22.973], [8.489, 3.167, 21.871], [1.456, 5.994, 19.5], [3.341, 8.745, 17.62], [4.954, 5.957, 19.465], [-0.173, 3.457, 17.759], [6.74, 0.582, 22.972], [8.49, 8.417, 21.869], [5.022, 3.436, 19.779], [1.488, 4.534, 23.345], [8.494, 9.79, 23.337], [4.971, 8.664, 19.708], [8.655, 2.089, 17.959], [1.49, 8.415, 21.869], [10.192, 8.663, 17.922], [10.295, 0.937, 17.667], [1.647, 2.146, 15.897], [4.988, 1.73, 23.399], [4.99, 3.17, 21.871], [4.994, 8.415, 21.87], [1.484, 6.976, 23.398], [6.741, 9.827, 21.388], [10.236, 5.83, 22.974], [6.783, 10.098, 19.28], [1.527, 3.448, 19.698], [1.491, 3.168, 21.869], [3.238, 5.829, 22.976], [6.749, 6.235, 17.73], [8.488, 1.73, 23.398], [6.742, 4.575, 21.39], [10.274, 10.088, 19.287], [6.166, 3.736, 17.476], [-0.068, 6.459, 15.182], [4.978, 6.992, 15.892], [4.996, 0.683, 19.629], [1.348, 7.882, 16.003], [6.7, 3.087, 15.682], [10.235, 2.415, 14.603], [8.713, 3.2, 12.998], [8.366, 3.423, 19.542], [3.79, 0.783, 12.957], [-0.167, 6.146, 17.54], [1.924, 9.375, 12.309], [4.12, 4.702, 15.944], [6.024, 4.518, 14.453], [3.301, 3.504, 17.775], [4.956, 2.782, 13.002], [3.182, 7.693, 15.493], [3.243, 0.705, 15.439], [4.874, 2.28, 15.262], [6.817, 6.66, 14.638]]}, "notes_on_the_results": {"known_limit": "Where our DFT code holds a lanthanide's 4f shell in the core, it uses pslibrary's PAW files with an added f projector. That projector was set by agreement with VASP, so a repeat in VASP isn't wholly independent. "}, "run_times": ["melt and quench of 2 cells with the learned potential PET-MAD, 64 runs (163 atoms): 2,687 to 6,973 s each on 4 vCPUs (AMD EPYC, Intel Xeon).", "r²SCAN relaxation in our DFT code, 128 runs (163 atoms): 160 to 1,145 s each on 16 vCPUs (AMD EPYC, Intel Xeon).", "HSE06 single point in our DFT code, 4 runs (163 atoms): 549 to 961 s each on 16 vCPUs (AMD EPYC, Intel Xeon)."]}